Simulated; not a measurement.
{"formula": "AuSbSe3", "space_group": "C2/m", "property": "Mössbauer parameters", "of": {"nucleus": "197Au"}, "method": {"name": "r²SCAN+rVV10", "program": "dft", "known_error": "Those of linear gold(I) were 11 to 38% too small, and those of square-planar gold(III) up to 1.9 mm/s off, most of all where the measured one is near zero."}, "notes": ["Spin–orbit coupling is left out, which can move the gradients at and beside Au and Sb. In our tests it moved some heavy elements' by next to nothing, and Bi's in Bi₂Se₃ by over half.", "The remaining notes are on the crystal's structure and ground state.", "Without spin–orbit coupling, a narrow gap in r²SCAN+rVV10 of a compound of Sb, Te, Hg or Tl can be too wide as well as too narrow."], "values": {"sites": {"Au": {"isomer_shift_mm_per_s": null, "quadrupole_splitting_mm_per_s": 1.63, "Vzz_1e21_V_per_m2": 15.1, "asymmetry": 0.33, "Vzz_axis": "at 87° to its shortest bond (to Se)"}}}, "structure": {"cell": {"a": 7.119, "b": 11.38, "c": 7.518, "beta": 117.78}, "sites": [["Au", "4g", 0, 0.1718, 0], ["Sb", "4h", 0, 0.1772, 0.5], ["Se", "4i", 0.0276, 0, 0.2177], ["Se", "8j", 0.0446, 0.3273, 0.2581]], "relaxed_in": "r²SCAN+rVV10", "starting_structure": "a calculated one from the Open Quantum Materials Database"}, "ground_state": {"method": "r²SCAN+rVV10", "program": "dft", "energy_above_hull_meV_per_atom": 58, "magnetic_order": "none"}, "notes_on_the_results": {"notes": ["The parameters are for atoms at rest. Velocities are for the γ ray of 77.3 keV. The splitting has the sign of eQVzz, for the ground level's tabulated quadrupole moment Q of +547 mb (Stone, IAEA, INDC(NDS)-0833, 2021).", "At Au the isomer shift comes out as +1.07 mm/s.", "By Löwdin's projections in the DFT code, Au's d orbitals hold 9.51 electrons, and dxy + dx²−y² − (dxz + dyz)/2 − dz² is −0.34, with z along the axis of Vzz. These counts move charge from anions to cations, so they compare only between sites with like neighbours, and to about 0.03 electron. A positive imbalance makes Vzz more positive, but uneven p orbitals, which aren't counted, often outweigh it.", "The isomer shift is against a source in Pt, from the density at the nucleus by a straight line that is fitted to the measured shifts of 12 sites. It misses those by nearly a fifth of their range, so the shift isn't given as a value."]}, "run_times": {"this_property": ["r²SCAN+rVV10 single point with electric field gradients (10 atoms, 160 k-points): 44 s on 4 vCPUs (Intel Xeon).", "r²SCAN+rVV10 single point (10 atoms, 160 k-points): 17 s on 16 vCPUs (AMD EPYC).", "Together these used 7.5 vCPU-minutes."]}}